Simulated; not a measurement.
{"formula": "InIrSe3", "space_group": "R-3", "property": "electronic permittivity and Born charges", "method": {"name": "HSE06 perturbation theory, with the ions held, on the structure from r²SCAN+rVV10", "program": "dft", "known_error": "In our tests of HSE06 on 19 crystals without moments, the electronic permittivity was typically 2% from the measured one, and at worst 35% too low."}, "notes": ["The structure's stability wasn't tested in HSE06.", "The values leave out spin–orbit coupling."], "caution": "Some of these results are doubtful; see the notes after them.", "values": {"electronic_permittivity": null, "refractive_index": null, "principal_refractive_indices": null, "birefringence": null, "reflectance_below_the_gap": null, "electronic_polarisability_Å3_per_formula_unit": null, "electronic_permittivity_tensor": null, "born_charges_e": null}, "structure": {"cell": {"a": 6.573, "c": 19.561}, "sites": [["In", "3a", 0, 0, 0], ["In", "3b", 0, 0, 0.5], ["Ir", "6c", 0, 0, 0.1743], ["Se", "18f", 0.0161, 0.3159, 0.9021]], "relaxed_in": "r²SCAN+rVV10", "starting_structure": "a calculated one from the Alexandria database"}, "ground_state": {"method": "r²SCAN+rVV10", "program": "dft", "energy_above_hull_meV_per_atom": 63, "magnetic_order": "none"}, "notes_on_the_results": {"notes": ["Those differ slightly, which adds to the error of any difference between the runs, and can by itself fail a check.", "The numbers that follow are only as calculated, and are too unsure to count as results. The response to a field didn't converge with the k-points of our usual mesh, and no finer one was run.", "Electronic permittivity ε∞, with the ions held: 11.74 in the plane of a and b and 10.19 along c, with a mean of 11.22. Well below the gap and above the vibrations, the mean gives a refractive index of 3.350, and the birefringence is 0.235, with the lower index for a field along c.", "Born charges in e, as means over directions: In1 +4.26 (principal values +2.94, +2.94 and +6.88), In2 +4.02 (principal values +2.20, +4.92 and +4.92), Ir −0.84 (principal values −2.31, −0.10 and −0.10), Se −1.10 (principal values −2.17, −0.80 and −0.32).", "Where the gap without exact exchange is narrow or closed, as it is here, HSE06's electronic permittivity can be far off.", "The remaining notes are on the crystal's structure and ground state.", "In r²SCAN+rVV10, a gap as narrow as this crystal's is often half the real one, or less."]}, "run_times": {"this_property": ["HSE06 single point (10 atoms, 50 k-points): 27 s on 16 vCPUs (Intel Xeon).", "HSE06 DFPT permittivity and Born charges with their ground state (10 atoms, 50 k-points): 15 min on 32 vCPUs (Intel Xeon).", "r²SCAN DFPT permittivity and Born charges with their ground state (10 atoms, 50 k-points): 1.9 min on 16 vCPUs (Intel Xeon).", "r²SCAN DFPT permittivity and Born charges with their ground state (10 atoms, 100 k-points, 8×8×8 k-mesh for the density and further k-points of its own for the field's response): 3.4 min on 16 vCPUs (Intel Xeon).", "Together these used 9.8 vCPU-hours."]}}